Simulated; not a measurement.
{"formula": "CsNaTiO3", "space_group": "Cmcm", "property": "point defect", "of": {"defect": "Ti on Na's site"}, "method": {"name": "HSE06 supercell at one k-point, with the atoms held where r²SCAN left them after a search in PBEsol, and corrected for its size", "program": "VASP 6.6.1, with our DFT code for the band gap and the permittivities, and pydefect 0.10.1 for the correction"}, "notes": ["Charges from +3 to −1 were calculated, in a supercell of 72 atoms whose images lie 11.2 Å apart. There, at one mean-value k-point, away from Γ, VASP relaxed 22 defect structures with PBEsol, and then, with r²SCAN, the best at each charge that the defect held. A relaxation stops, often at its first step in the second functional, once it is predicted to gain under 4 meV more in the first or 8 meV in the second, and that gain is counted. One that runs out of steps may have up to 50 meV left. The size correction (after Kumagai and Oba) uses a static permittivity of 7.4 to 16.1 by axis.", "VASP then ran HSE06 on five of the defect's structures and on the perfect cell, with the atoms held. Those are the states that were stable in r²SCAN or might become so, with any other spin that lay lowest in PBEsol but that neither of the two could hold, and the hybrid hasn't tested any other charge. The valence-band top is the perfect cell's highest level, moved by r²SCAN's step from its k-point to the true top, and the gap of 5.2 eV is HSE06's by our DFT code.", "Where Ti has a partly filled d or f shell, its levels are less sure, since its structures and spins come from semilocal functionals, and a hybrid too can misplace such a shell.", "Each charge's spin was chosen at a k-point that splits degenerate levels, and in PBEsol unless another came close there, so a higher one may be the true one. Only the nearest neighbours are listed, so longer bonds may be left out.", "In such a compound of Ti, HSE06's gap may be too wide as well as too narrow, and the levels' depths err with it.", "The remaining notes are on the crystal's structure and ground state.", "In a wide-gap oxide of Ti, V, Nb, Ta, Mo or W, the gap in r²SCAN is typically 0 to 15% below the measured edge of absorption, by our tests."], "caution": "Some of these results are doubtful; see the notes after them.", "structure": {"cell": {"a": 6.007, "b": 11.207, "c": 5.627}, "sites": [["Cs", "4c", 0, 0.2317, 0.25], ["Na", "4c", 0, 0.9265, 0.25], ["Ti", "4c", 0, 0.5484, 0.25], ["O", "4c", 0, 0.7045, 0.25], ["O", "8e", 0.2885, 0, 0]], "relaxed_in": "r²SCAN", "starting_structure": "a calculated one from the Materials Project"}, "values": {"host_band_gap_eV": 5.16, "stable_charges": [3, 2, 1, -1], "further_charges_may_be_stable": true, "transition_levels": [{"charges": "+3/+2", "above_valence_band_eV": 2.81, "below_conduction_band_eV": 2.35}, {"charges": "+2/+1", "above_valence_band_eV": 3.97, "below_conduction_band_eV": 1.2}, {"charges": "+1/-1", "above_valence_band_eV": 4.6, "below_conduction_band_eV": 0.56}]}, "ground_state": {"method": "r²SCAN", "program": "our DFT code", "energy_above_hull_meV_per_atom": 0, "magnetic_order": "none"}, "notes_on_the_results": {"notes": ["As the Fermi level rises through the gap, the defect's charge goes from +3 to +2, then +1, then −1. (+3/+2) lies 2.81 eV above the valence-band top and 2.35 eV below the conduction-band bottom. (+2/+1) lies 3.97 eV above the valence-band top and 1.20 eV below the conduction-band bottom. (+1/−1) lies 4.60 eV above the valence-band top and 0.56 eV below the conduction-band bottom. It takes more than one electron at once, but there the charge 0 lies 0.02 eV higher, so near that a negative U isn't shown.", "Counting from the valence-band top, the study from r²SCAN's energies, in the same gap, has (+3/+2) at 3.11 eV; (+2/+1) at 3.86 eV; (+1/0) at 4.34 eV; (0/−1) at 4.73 eV.", "At a charge of +3, it has 5 O at 1.87 to 1.99 Å, where Na had 5 O at 2.38 to 2.49 Å. At a charge of +2, with one unpaired electron and 95% of the atoms' spin on one Ti, it has 5 O at 1.93 to 2.11 Å, where Na had 5 O at 2.38 to 2.49 Å. At a charge of +1, with two unpaired electrons and 87% of the atoms' spin on one Ti, it has 5 O at 2.12 to 2.23 Å, where Na had 5 O at 2.38 to 2.49 Å. At a charge of −1, with two unpaired electrons and 86% of the atoms' spin on three Ti, it has 4 O at 2.05 to 2.12 Å, where Na had 5 O at 2.38 to 2.49 Å (of which 1 O is now 3.03 Å away), and lies 0.5 Å off the site.", "At a charge of −1, HSE06 leaves a force of 0.8 eV/Å, net of any in the perfect cell, on an atom, so that state might gain up to some tenths of an eV by relaxing."], "on_the_method": {"known_error": "This sort of defect wasn't checked systematically, but donors' levels deeper than 0.1 eV were 0.3 eV from measured ones on average, and anion vacancies' 0.5 eV."}}, "run_times": {"this_property": ["Our DFT code, r²SCAN single point (12 atoms, 48 k-points): 11 s on 4 vCPUs (Intel Xeon).", "Our DFT code, HSE06 single point with band energies, 2 runs (12 atoms, 36 k-points, bands at 1 k-point): 20 s each on 16 vCPUs (AMD EPYC).", "Our DFT code, r²SCAN single point with band energies (12 atoms, 90 k-points, bands at 4 k-points): 15 s on 4 vCPUs (Intel Xeon).", "Our DFT code, r²SCAN DFPT Γ-point phonons, permittivity and Born charges with their ground state (12 atoms, 48 k-points, further k-points of its own for the field's response): 19 s on 16 vCPUs (AMD EPYC).", "pydefect, finite-size charge corrections, 25 runs: 2 to 3 s each on 4 vCPUs, summing to 61 s.", "Its runs, timed or not, include those on the perfect crystal, and the semilocal search for the defect's structures."]}}